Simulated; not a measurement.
{"material": "amorphous B₀.₇Ba₀.₃O₁.₃₅ on GaN", "family": "amorphous insulators on GaN and silicon carbide", "design": {"channel": "GaN", "host": "B", "guest": "Ba", "share": 0.3, "nitrogen": 0}, "what": "one cell of amorphous B₀.₇Ba₀.₃O₁.₃₅", "formula": "Ba15B34O66", "method": "Quenched from the melt with the learned potential PET-MAD, which also gave the vibrations, and relaxed with its cell in r²SCAN (our DFT code). The gap with vibrations is from one snapshot, so its difference from the gap at rest is noisy. A gap is at Γ. It passes over one filled level for every 20 anions, and up to as many empty ones that are spread over fewer than ten atoms. The optical permittivity is from r²SCAN in VASP.", "check_against_measurements": {"summary": "Barriers for holes were compared with 18 photoemission values from three groups, mostly of simple oxides on GaN. A change of insulator within one group's values was 0.63 eV off, against 1.03 eV for predicting no change, but among the metal oxides alone it was hardly better than predicting no change. Barriers for electrons failed the same check (1.6 eV off, no better than no change), and oxynitrides, the interface's own dipole and the other properties are unchecked.", "properties": {"barrier for holes": {"bar": "missed, with an error in a change of 0.63 eV, where 0.5 was allowed and predicting no change gives 1.03", "least_change_taken_as_resolved": "0.65 eV"}}, "failed": {"barrier for electrons": "an error in a change of 1.63 eV, against a bar of 0.50 and 1.60 for predicting no change"}}, "known_limit": "Against 12 measured cases on GaN and SiC, ten of this method's conduction edges were within about 0.8 eV, as often high as low. MgO's was about 3 eV too low, and that of an oxide of Al and Ti 1.5 eV too high. So a change in the barrier for electrons between insulators was no better than predicting none.", "caveats": ["By our own rule, a cell is partly crystallised if its cations' strongest Bragg peak is over half a perfect crystal's. Glassy ones have 0.15 to 0.4 of it, and some lie between.", "The hybrid's gaps of these glasses can miss those of real films by about 2 eV either way. Silica's is 9.9 eV against a measured 8.9 (Afanas'ev and Stesmans, 2000), and MgO's barriers on GaN are 2.3 eV for holes and 0.1 for electrons, against a measured 1.2 and 2.8 (Supardan and colleagues, 2019)."], "quench_ps": 13.8, "partly_crystallised": false, "density_g_cm3": 3.204, "optical_permittivity_zz": 2.472, "gap_ev": {"r2scan": 4.394, "hse06": 5.423, "dielectric_dependent_pbe0": 7.61, "dielectric_dependent_pbe0_with_vibrations": 7.323}, "cations": {"B": {"anions_around": 2.794, "median_bond_angstrom": 1.367}, "Ba": {"anions_around": 7.533, "median_bond_angstrom": 2.796}}, "largest_force_left_ev_angstrom": 1.036, "structure_from_learned_potential": {"lattice_angstrom": [[12.873, 0.0, 0.0], [0.0, 12.873, 0.0], [0.0, 0.0, 12.873]], "sites_fractional": [["O", 0.2666, 0.6969, 0.6792], ["O", 0.0597, 0.1595, 0.6923], ["Ba", 0.7196, 0.4231, 0.282], ["O", 0.7814, 0.535, 0.4415], ["B", 0.8252, 0.5034, 0.0312], ["B", 0.4649, 0.8317, 0.9222], ["B", 0.7179, 0.6438, 0.8808], ["B", 0.7349, 0.2027, 0.1859], ["O", 0.3996, 0.2518, 0.1219], ["Ba", 0.4834, 0.2438, 0.3145], ["O", 0.5929, 0.37, 0.4414], ["B", 0.5346, 0.6511, 0.3388], ["Ba", 0.4258, 0.6158, 0.8016], ["O", 0.4877, 0.7009, 0.6187], ["B", 0.561, 0.4155, 0.5225], ["Ba", 0.849, 0.7688, 0.0942], ["B", 0.1698, 0.7078, 0.6434], ["O", 0.6115, 0.673, 0.2818], ["O", 0.5718, 0.966, 0.8032], ["B", 0.324, 0.1903, 0.7968], ["O", 0.5009, 0.8785, 0.0111], ["B", 0.8052, 0.5444, 0.535], ["O", 0.6922, 0.2932, 0.8656], ["B", 0.0266, 0.9611, 0.4172], ["O", 0.0933, 0.7595, 0.6903], ["O", 0.724, 0.0566, 0.4458], ["B", 0.7228, 0.9074, 0.6593], ["Ba", 0.1494, 0.4739, 0.2522], ["O", 0.522, 0.4609, 0.5992], ["O", 0.1884, 0.1098, 0.1389], ["O", 0.2786, 0.156, 0.2973], ["O", 0.9794, 0.7264, 0.471], ["O", 0.2139, 0.5207, 0.0692], ["B", 0.417, 0.4675, 0.2083], ["O", 0.63, 0.1361, 0.7985], ["O", 0.9281, 0.3226, 0.54], ["O", 0.0827, 0.6565, 0.3598], ["O", 0.0758, 0.969, 0.5151], ["O", 0.2175, 0.2962, 0.1408], ["B", 0.9809, 0.7065, 0.3585], ["B", 0.1953, 0.9525, 0.3396], ["B", 0.6314, 0.0867, 0.4568], ["Ba", 0.1927, 0.3751, 0.9258], ["Ba", 0.3474, 0.5631, 0.5448], ["O", 0.6362, 0.5902, 0.8867], ["O", 0.0933, 0.2243, 0.028], ["O", 0.1514, 0.6629, 0.5382], ["O", 0.6585, 0.7931, 0.0589], ["B", 0.1813, 0.9717, 0.5208], ["O", 0.1011, 0.1724, 0.3486], ["B", 0.5453, 0.7493, 0.556], ["B", 0.164, 0.2086, 0.098], ["Ba", 0.5576, 0.6178, 0.0854], ["O", 0.0126, 0.4197, 0.392], ["O", 0.3074, 0.4589, 0.7317], ["O", 0.5392, 0.1174, 0.4609], ["O", 0.3782, 0.5532, 0.9835], ["O", 0.4552, 0.6264, 0.3899], ["B", 0.0779, 0.6802, 0.4667], ["B", 0.6334, 0.0409, 0.7575], ["O", 0.8168, 0.2502, 0.2315], ["Ba", 0.9516, 0.1015, 0.2241], ["O", 0.8293, 0.5572, 0.6296], ["B", 0.2934, 0.3648, 0.6937], ["O", 0.0908, 0.9329, 0.3329], ["O", 0.9291, 0.9854, 0.4036], ["O", 0.6976, 0.0117, 0.6774], ["O", 0.8842, 0.4696, 0.9622], ["B", 0.0532, 0.2452, 0.7378], ["O", 0.3412, 0.3892, 0.2337], ["O", 0.2481, 0.9795, 0.2518], ["O", 0.95, 0.9352, 0.7884], ["B", 0.3157, 0.5449, 0.0669], ["B", 0.5962, 0.8629, 0.7911], ["O", 0.2736, 0.2778, 0.7536], ["O", 0.7568, 0.1098, 0.1276], ["B", 0.1981, 0.2, 0.3592], ["O", 0.7865, 0.9386, 0.1884], ["O", 0.2381, 0.2783, 0.4264], ["O", 0.7982, 0.8831, 0.5945], ["O", 0.3698, 0.5568, 0.1674], ["B", 0.2618, 0.2636, 0.5287], ["B", 0.2396, 0.0834, 0.2268], ["Ba", 0.8844, 0.097, 0.5926], ["B", 0.3238, 0.3064, 0.1609], ["B", 0.7279, 0.0055, 0.1343], ["B", 0.9547, 0.9193, 0.8847], ["O", 0.7688, 0.5423, 0.1026], ["O", 0.2878, 0.3508, 0.5841], ["O", 0.8035, 0.6917, 0.8781], ["Ba", 0.8412, 0.3962, 0.7718], ["B", 0.7071, 0.2187, 0.7943], ["O", 0.0433, 0.3314, 0.7846], ["O", 0.2644, 0.164, 0.5658], ["B", 0.9713, 0.3696, 0.4658], ["O", 0.7843, 0.2138, 0.7237], ["O", 0.3019, 0.0968, 0.7405], ["O", 0.9156, 0.73, 0.2868], ["O", 0.6731, 0.833, 0.7231], ["O", 0.636, 0.2382, 0.1886], ["B", 0.6032, 0.8796, 0.0497], ["Ba", 0.2205, 0.8809, 0.7938], ["O", 0.5435, 0.794, 0.8506], ["O", 0.9639, 0.8948, 0.9791], ["O", 0.6384, 0.9791, 0.0773], ["Ba", 0.5475, 0.1947, 0.99], ["O", 0.3752, 0.1937, 0.8832], ["O", 0.5176, 0.4543, 0.2197], ["B", 0.2639, 0.0912, 0.6421], ["Ba", 0.899, 0.7461, 0.6935], ["Ba", 0.7652, 0.8578, 0.3875], ["O", 0.602, 0.7987, 0.4941], ["O", 0.3674, 0.8105, 0.8987], ["O", 0.2427, 0.9535, 0.4357], ["O", 0.2279, 0.9924, 0.6153]]}, "structure_after_r2scan": {"lattice_angstrom": [[12.082, 0.061, 0.22], [0.061, 11.504, -0.125], [0.22, -0.125, 12.994]], "sites_fractional": [["O", 0.2549, 0.6239, 0.6774], ["O", 0.9264, 0.1017, 0.7087], ["Ba", 0.7685, 0.4848, 0.3309], ["O", 0.7432, 0.6441, 0.4863], ["B", 0.8359, 0.493, 0.0464], ["B", 0.4911, 0.8253, 0.9313], ["B", 0.7391, 0.686, 0.8873], ["B", 0.782, 0.26, 0.1985], ["O", 0.4864, 0.3373, 0.1178], ["Ba", 0.5097, 0.275, 0.3338], ["O", 0.6622, 0.3511, 0.4779], ["B", 0.548, 0.691, 0.3761], ["Ba", 0.4783, 0.5567, 0.7997], ["O", 0.4732, 0.7327, 0.6421], ["B", 0.6281, 0.3805, 0.5752], ["Ba", 0.8586, 0.7723, 0.0965], ["B", 0.1649, 0.6628, 0.631], ["O", 0.6083, 0.6696, 0.2974], ["O", 0.5414, 0.9851, 0.7827], ["B", 0.2853, 0.1439, 0.7783], ["O", 0.5073, 0.9156, 0.0035], ["B", 0.779, 0.6332, 0.5754], ["O", 0.6139, 0.3477, 0.8305], ["B", 0.0262, 0.9668, 0.4027], ["O", 0.0942, 0.7435, 0.668], ["O", 0.6447, 0.0581, 0.4055], ["B", 0.6847, 0.9222, 0.612], ["Ba", 0.081, 0.4105, 0.2227], ["O", 0.5625, 0.4655, 0.6144], ["O", 0.2261, 0.0645, 0.124], ["O", 0.3107, 0.1145, 0.2828], ["O", 0.9883, 0.7154, 0.4528], ["O", 0.1839, 0.5098, 0.0685], ["B", 0.3611, 0.4796, 0.2408], ["O", 0.545, 0.181, 0.7482], ["O", 0.9244, 0.3577, 0.5994], ["O", 0.0954, 0.6203, 0.3442], ["O", 0.077, 0.9499, 0.4965], ["O", 0.3283, 0.2287, 0.074], ["B", 0.9893, 0.6777, 0.3467], ["B", 0.1999, 0.8954, 0.3206], ["B", 0.5547, 0.0719, 0.4584], ["Ba", 0.187, 0.3647, 0.9101], ["Ba", 0.3786, 0.5338, 0.5322], ["O", 0.68, 0.5951, 0.8964], ["O", 0.1302, 0.2362, 0.0752], ["O", 0.1552, 0.6177, 0.5236], ["O", 0.6455, 0.8002, 0.0809], ["B", 0.1826, 0.9071, 0.4979], ["O", 0.1311, 0.2065, 0.3097], ["B", 0.5287, 0.7782, 0.5667], ["B", 0.223, 0.1812, 0.0913], ["Ba", 0.55, 0.5838, 0.0916], ["O", 0.9602, 0.4414, 0.4246], ["O", 0.342, 0.4037, 0.744], ["O", 0.4614, 0.1045, 0.4927], ["O", 0.3655, 0.5113, 0.9853], ["O", 0.4943, 0.7198, 0.4589], ["B", 0.0871, 0.6494, 0.4507], ["B", 0.574, 0.0712, 0.7143], ["O", 0.8846, 0.3068, 0.2077], ["Ba", 0.9875, 0.0958, 0.1887], ["O", 0.8194, 0.6228, 0.663], ["B", 0.301, 0.3195, 0.6888], ["O", 0.0907, 0.9295, 0.3135], ["O", 0.9298, 0.017, 0.3908], ["O", 0.6388, 0.0443, 0.6312], ["O", 0.8993, 0.4584, 0.974], ["B", 0.9624, 0.1855, 0.7617], ["O", 0.3155, 0.3666, 0.2146], ["O", 0.2717, 0.9175, 0.2405], ["O", 0.0835, 0.9249, 0.8511], ["B", 0.2934, 0.5283, 0.0666], ["B", 0.6038, 0.8823, 0.7822], ["O", 0.2304, 0.2366, 0.7322], ["O", 0.7747, 0.1531, 0.1397], ["B", 0.2344, 0.1929, 0.3343], ["O", 0.7962, 0.9585, 0.1927], ["O", 0.2844, 0.256, 0.4146], ["O", 0.7885, 0.9272, 0.564], ["O", 0.3449, 0.5606, 0.1656], ["B", 0.2837, 0.2255, 0.5154], ["B", 0.2714, 0.0331, 0.2134], ["Ba", 0.8092, 0.1538, 0.5296], ["B", 0.3796, 0.3153, 0.1331], ["B", 0.7375, 0.0397, 0.1456], ["B", 0.0425, 0.9335, 0.9409], ["O", 0.7749, 0.5412, 0.117], ["O", 0.321, 0.3096, 0.5815], ["O", 0.82, 0.7544, 0.8894], ["Ba", 0.8187, 0.4342, 0.7816], ["B", 0.6098, 0.2834, 0.7448], ["O", 0.9877, 0.2728, 0.8157], ["O", 0.2384, 0.1221, 0.5446], ["B", 0.9465, 0.4025, 0.5139], ["O", 0.6739, 0.3017, 0.6553], ["O", 0.3063, 0.0491, 0.7086], ["O", 0.9132, 0.687, 0.2786], ["O", 0.6851, 0.8614, 0.7108], ["O", 0.6895, 0.3055, 0.2434], ["B", 0.6021, 0.9038, 0.0618], ["Ba", 0.274, 0.8233, 0.7745], ["O", 0.5828, 0.8077, 0.8593], ["O", 0.9968, 0.9377, 0.0295], ["O", 0.6423, 0.0145, 0.0902], ["Ba", 0.5077, 0.168, 0.959], ["O", 0.3123, 0.145, 0.8746], ["O", 0.4171, 0.494, 0.3258], ["B", 0.2658, 0.0386, 0.6121], ["Ba", 0.9195, 0.8539, 0.7043], ["Ba", 0.7658, 0.8573, 0.3809], ["O", 0.6028, 0.8595, 0.5418], ["O", 0.4045, 0.7596, 0.9223], ["O", 0.2352, 0.8555, 0.4129], ["O", 0.2439, 0.9251, 0.5838]]}, "run_times": ["r²SCAN and HSE06 on the channel's crystal in our DFT code (4 atoms): 11 s on 16 vCPUs (Intel Xeon).", "melt, quench and vibrations of the glass with PET-MAD, 6 runs (115 atoms): 1,109 to 2,921 s each on 4 vCPUs (AMD EPYC, Intel Xeon).", "r²SCAN relaxation of the glass in our DFT code, 6 runs (115 atoms): 642 to 1,102 s each on 16 vCPUs (AMD EPYC, Intel Xeon).", "levels of the glass in our DFT code, once with HSE06 and twice with dielectric-dependent PBE0, 6 runs (115 atoms): 275 to 688 s each on 16 vCPUs (AMD EPYC, Intel Xeon).", "melt and quench of the insulator on the channel with PET-MAD, 10 runs (299 atoms): 815 to 1,498 s each on 16 vCPUs (AMD EPYC, Intel Xeon).", "r²SCAN relaxation of the stack in our DFT code, 10 runs (389 atoms): 506 to 1,029 s each on 16 vCPUs (AMD EPYC, Intel Xeon)."]}